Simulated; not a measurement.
{"formula": "Cs2NiFe(CN)6", "space_group": "Fm-3m", "property": "relaxed structure and formation energy", "method": {"name": "r²SCAN", "program": "dft", "known_error": "On compounds other than oxides and halides in our tests, it missed measured formation enthalpies by 0.06 eV per atom and volumes by 1.6% on average. Its competing phases and elements may have used one too. Put on one zero, their energies agreed within 0.13 meV per atom in nine of ten, but about one magnetic run in fifty ended in another state."}, "notes": ["A learned potential took the relaxation's first steps, and DFT finished it. No distortion of lower symmetry was looked for, except any that an order of spins or orbitals brings, so the crystal may be unstable against one.", "The hull is built from a list of measured and predicted phases of these elements, in the same method. Most of those were relaxed by a learned potential and then loosely by DFT, which in a few left the potential's cell as it was.", "In our tests the cohesive energies of 22 transition metals missed by 0.4 eV per atom on average, and a compound carries its elements' errors in proportion.", "Our list of phases has no other structure of this formula, so none was compared.", "r²SCAN can choose the wrong magnetic order, or give one to a crystal that really has none."], "caution": "Some of these results are doubtful; see the notes after them.", "structure": {"cell": {"a": 10.213}, "sites": [["Cs", "8c", 0.25, 0.25, 0.25], ["Ni", "4a", 0, 0, 0], ["Fe", "4b", 0.5, 0.5, 0.5], ["C", "24e", 0.3157, 0, 0], ["N", "24e", 0.2013, 0, 0]], "relaxed_in": "r²SCAN", "before_relaxation": {"source": "a calculated one from the Materials Project", "space_group": "Fm-3m", "cell": {"a": 10.265}, "sites": [["Cs", "8c", 0.25, 0.25, 0.25], ["Ni", "4a", 0, 0, 0], ["Fe", "4b", 0.5, 0.5, 0.5], ["C", "24e", 0.316, 0, 0], ["N", "24e", 0.201, 0, 0]]}}, "values": {"formation_energy_eV_per_atom": -0.197, "energy_above_hull_meV_per_atom": 12, "cohesive_energy_eV_per_atom": 5.52, "band_gap_eV": 3.06, "gap_is_direct": true, "least_direct_gap_eV": 3.06, "density_g_per_cm3": 3.35, "volume_Å3_per_atom": 16.64, "magnetic_order": "ferromagnetic", "kind_of_order_is_decided_in_this_method": false, "net_moment_μB_per_formula_unit": 2.0, "dimensions_of_bonding": 3, "is_polar": false, "nearest_neighbours_Å": {"C–N": 1.17, "Fe–C": 1.88, "Ni–N": 2.06, "Cs–N": 3.64}, "neighbours": {"Cs": "12 N at 3.64 Å and 12 C at 3.67 Å", "Ni": "6 N at 2.06 Å [NiN₆ octahedron]", "Fe": "6 C at 1.88 Å [FeC₆ octahedron]", "C": "1 N at 1.17 Å, 1 Fe at 1.88 Å (N–C–Fe 180°) and 4 Cs at 3.67 Å", "N": "1 C at 1.17 Å, 1 Ni at 2.06 Å (C–N–Ni 180°) and 4 Cs at 3.64 Å"}, "lowest_mixture_of_other_formulas": [{"formula": "CsC2N3", "space_group": "P1", "share_of_atoms": 0.625, "formation_energy_eV_per_atom": -0.25, "structure_is_from": "our own calculations"}, {"formula": "C", "share_of_atoms": 0.156}, {"formula": "FeN", "space_group": "F-43m", "share_of_atoms": 0.083, "formation_energy_eV_per_atom": -0.15, "structure_is_from": "the Materials Project"}, {"formula": "FeNi3", "space_group": "Pm-3m", "share_of_atoms": 0.083, "formation_energy_eV_per_atom": -0.13, "structure_is_from": "the Materials Project"}, {"formula": "Cs2CN2", "space_group": "C2/m", "share_of_atoms": 0.052, "formation_energy_eV_per_atom": -0.566, "structure_is_from": "the Materials Project"}], "energy_above_that_mixture_meV_per_atom": 12}, "notes_on_the_results": {"notes": ["Another state ties with parallel spins, which are shown by convention.", "The formation energy is relative to bcc Cs, ferromagnetic fcc Ni, ferromagnetic bcc Fe, graphite and N₂ molecules.", "The relaxed crystal is itself among the listed phases, one from the Materials Project, and the Materials Project or the COD lists a sample in its space group.", "The magnetic order is undecided, since the lowest states are too close to rank with confidence. The spins lie 7.2 Å or more apart and hardly couple, so they would be paramagnetic at all but the lowest temperatures.", "The gap depends on the order: in r²SCAN and on the same k-points, another state, with opposed spins and no net moment, has a gap that is 0.09 eV wider.", "The band gap is direct, at Γ. Both edges of the gap belong to the minority spin. The conduction bands are as low at X, to within 0.01 eV.", "Without a U, the gap in r²SCAN of a compound with moments on an open d shell can be several times too narrow."]}, "run_times": {"relaxation_and_ground_state": ["r²SCAN single point, 6 runs: from 7 s (16 atoms, 4×4×4 k-mesh, light settings) to 30 s (32 atoms, 32 k-points, spin-polarised, light settings) on 4 vCPUs (AMD EPYC), summing to 96 s.", "r²SCAN single point, 2 runs (32 atoms, spin-polarised): 9 s (32 k-points, light settings) and 21 s (108 k-points) on 16 vCPUs (AMD EPYC).", "r²SCAN relaxation (16 atoms, 4×4×4 k-mesh, spin-polarised, 5 steps): 9 s on 16 vCPUs (AMD EPYC).", "r²SCAN single point with band energies (16 atoms, 6×6×6 k-mesh, bands at 20 k-points, spin-polarised): 11 s on 16 vCPUs (AMD EPYC).", "r²SCAN single point with band energies (16 atoms, 6×6×6 k-mesh, bands at 5 k-points, spin-polarised): 21 s on 4 vCPUs (AMD EPYC).", "Together these used 21 vCPU-minutes."]}}